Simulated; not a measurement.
{"formula": "Eu2I3Br", "space_group": "P3m1", "property": "Bader charges", "method": {"name": "r²SCAN+rVV10, with Bader's analysis of the density", "program": "our DFT code", "known_error": "In our tests on over 100 crystals, our DFT code's and VASP's mean charges of an element differed by 0.01 e in the median, and by about 0.3 e at most, in perchlorates, where our DFT code's match a calculation with all the electrons."}, "notes": ["A Bader charge is not an oxidation state: in a salt it's usually smaller, and in an alloy it also counts how the atoms share the space.", "Our own script averages the atoms' charges, and gives any maximum of the density on a bond between two like atoms of a non-metal or metalloid to those atoms.", "The values leave out spin–orbit coupling.", "The remaining notes are on the crystal's structure and ground state.", "r²SCAN can make the volume of a compound of divalent Eu 5% too small.", "r²SCAN puts europium's filled 4f states too high, so the real gap may be much wider than r²SCAN's.", "With spin–orbit coupling a gap in r²SCAN+rVV10 is usually too narrow, so it needn't be nearer the real one than the gap without.", "r²SCAN+rVV10 can choose the wrong magnetic order, or give one to a crystal that really has none."], "caution": "The crystal's structure or ground state is in some doubt; see the notes after the results.", "structure": {"cell": {"a": 4.607, "c": 26.904}, "sites": [["Eu", "1a", 0, 0, 0], ["Eu", "1a", 0, 0, 0.262], ["Eu", "1b", "1/3", "2/3", 0.4761], ["Eu", "1b", "1/3", "2/3", 0.7382], ["I", "1a", 0, 0, 0.5451], ["I", "1a", 0, 0, 0.8065], ["I", "1b", "1/3", "2/3", 0.0684], ["I", "1c", "2/3", "1/3", 0.1933], ["I", "1c", "2/3", "1/3", 0.67], ["I", "1c", "2/3", "1/3", 0.9319], ["Br", "1b", "1/3", "2/3", 0.3168], ["Br", "1c", "2/3", "1/3", 0.422]], "relaxed_in": "r²SCAN+rVV10", "starting_structure": "a calculated one from the Open Quantum Materials Database"}, "values": {"mean_charges_e": {"Eu": 1.48, "I": -0.73, "Br": -0.78}, "mean_basin_volumes_Å3": {"Eu": 22.0, "I": 53.0, "Br": 41.7}}, "ground_state": {"method": "r²SCAN+rVV10", "program": "our DFT code", "energy_above_hull_meV_per_atom": 40, "magnetic_order": "ferromagnetic", "kind_of_order_is_decided_in_this_method": false}, "notes_on_the_results": {"notes": ["The remaining notes are on the crystal's structure and ground state.", "The crystal's relaxation moved far from the starting structure.", "The magnetic order is undecided, since the lowest states are too close to rank with confidence."]}, "run_times": {"this_property": ["Our DFT code, r²SCAN+rVV10 single point with Bader charges (12 atoms, 128 k-points, spin-polarised): 37 s on 16 vCPUs (AMD EPYC)."]}}